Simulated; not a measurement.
{"formula": "V5Se8", "space_group": "C2/m", "property": "magnetic ground state among collinear orders", "method": {"name": "r²SCAN", "program": "dft", "known_error": "On metals of V to Ni other than oxides and halides in our tests, it told rightly whether a magnet has a net moment or is an antiferromagnet in 82 of 96, made strong magnets' net moments 14% too large on average, and gave moments to 13 of 22 that have no magnetic order. Its competing phases and elements may have used one too. Put on one zero, their energies agreed within 0.13 meV per atom in nine of ten, but about one magnetic run in fifty ended in another state."}, "notes": ["The moments are spins alone, and a site's is that within a sphere whose radius is about 0.4 of its atom's shortest bond.", "A label such as V1 counts that element's sites, in the structure's order.", "The polarisation is averaged over about 0.1 eV.", "r²SCAN can give a metal moments that are too large, or that the real one lacks, and can choose the wrong order.", "r²SCAN's large moments on V made several metals' volumes over 5% too large in our tests."], "caution": "Some of these results are doubtful; see the notes after them.", "structure": {"cell": {"a": 11.834, "b": 7.285, "c": 8.411, "beta": 133.39}, "sites": [["V", "2a", 0, 0, 0], ["V", "4h", 0, 0.2844, 0.5], ["V", "4i", 0.2834, 0, 0.0444], ["Se", "4i", 0.0108, 0, 0.317], ["Se", "4i", 0.4362, 0, 0.6554], ["Se", "8j", 0.2096, 0.2473, 0.1675]], "relaxed_in": "r²SCAN", "starting_structure": "a calculated one from the Materials Project"}, "values": {"magnetic_order": "ferromagnetic", "kind_of_order_is_decided_in_this_method": true, "net_moment_μB_per_formula_unit": 9.0, "magnetisation_T": 0.4, "site_moments_μB": {"V1": 1.89, "V2": 1.68, "V3": 1.71, "Se1": -0.13, "Se2": -0.14, "Se3": -0.12}, "spin_polarisation_at_fermi_level_percent": 100, "whole_band_gap_of_the_insulating_spin_eV": 0.56, "list_of_orders": [{"order": "parallel spins", "energy_meV_per_magnetic_atom": 0}, {"order": "spins opposed in half of the V1–V3 pairs at 3.11 Å and none of the V3–V3 pairs at 3.69 Å", "energy_meV_per_magnetic_atom": 20}, {"order": "spins opposed in none of the V1–V3 pairs at 3.11 Å and half of the V3–V3 pairs at 3.69 Å", "energy_meV_per_magnetic_atom": 21}, {"order": "spins opposed in all of the V1–V3 pairs at 3.11 Å and none of the V3–V3 pairs at 3.69 Å", "energy_meV_per_magnetic_atom": 47}]}, "ground_state": {"method": "r²SCAN", "program": "dft", "energy_above_hull_meV_per_atom": 0}, "notes_on_the_results": {"notes": ["By their coarse meshes of k-points, the list's energies can be several meV off.", "This is the lowest state found from 22 collinear starts. The list's distances and energies, per V, are from rougher runs with fewer k-points, on the structure relaxed from parallel spins. With the two compared states relaxed and with the full k-points, the best other state lies 13.6 meV per V higher. The list leaves out further states, from +39 up.", "It is a half-metal, with its gap in the minority spin.", "The ground state's bands, in r²SCAN, touch or overlap only slightly, and that functional can close a real gap."]}}